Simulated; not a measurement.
{"formula": "LaYAu4", "space_group": "C2/m", "property": "relaxed structure and formation energy", "method": {"name": "r²SCAN", "program": "dft", "known_error": "On alloys and other crystals with few anions or none in our tests, it missed measured formation enthalpies by 0.05 eV per atom and volumes by 1.5% on average. Its competing phases and elements may have used any of our builds. Put on one zero, their energies agreed within 0.13 meV per atom in nine of ten, but about one magnetic run in fifty ended in another state."}, "notes": ["A learned potential took the relaxation's first steps, and DFT finished it. No distortion of lower symmetry was looked for, except any that an order of spins or orbitals brings, so the crystal may be unstable against one.", "The values with spin–orbit coupling rest on a further run, with no atom moved. All the others leave it out.", "The hull is built from a list of measured and predicted phases of these elements, in the same method. Most of those were relaxed by a learned potential and then loosely by DFT, which in a few left the potential's cell as it was.", "In our tests the cohesive energies of 22 transition metals missed by 0.4 eV per atom on average, and a compound carries its elements' errors in proportion.", "The states at the Fermi level are averaged over about 0.1 eV.", "A label such as Au1 counts that element's sites, in the structure's order.", "The formation energy is relative to double hcp La, hcp Y (ferromagnetic in r²SCAN, unlike the real metal; the moments lower that metal by about 40 meV per Y atom) and fcc Au.", "Our list of phases has no other structure of this formula, so none was compared."], "structure": {"cell": {"a": 9.552, "b": 3.898, "c": 7.721, "beta": 108.36}, "sites": [["La", "2a", 0, 0, 0], ["Y", "2c", 0, 0, 0.5], ["Au", "4i", 0.3338, 0, 0.6678], ["Au", "4i", 0.3428, 0, 0.2087]], "relaxed_in": "r²SCAN", "before_relaxation": {"source": "a calculated one from the Alexandria database", "space_group": "C2/m", "cell": {"a": 9.931, "b": 3.835, "c": 7.756, "beta": 111.6}, "sites": [["La", "2a", 0, 0, 0], ["Y", "2c", 0, 0, 0.5], ["Au", "4i", 0.3328, 0, 0.6588], ["Au", "4i", 0.3385, 0, 0.1879]]}}, "values": {"formation_energy_eV_per_atom": -0.862, "energy_above_hull_meV_per_atom": 40, "cohesive_energy_eV_per_atom": 4.49, "band_gap_eV": 0.0, "states_at_fermi_level_per_eV_per_atom": 0.45, "unenhanced_sommerfeld_coefficient_mJ_per_K2_per_mol_of_atoms": 1.05, "density_g_per_cm3": 12.36, "volume_Å3_per_atom": 22.74, "magnetic_order": "none", "formation_energy_with_spin_orbit_eV_per_atom": -0.866, "band_gap_with_spin_orbit_eV": 0.0, "states_at_fermi_level_with_spin_orbit_per_eV_per_atom": 0.45, "dimensions_of_bonding": 3, "is_polar": false, "nearest_neighbours_Å": {"Au–Au": 2.93, "Y–Au": 3.0, "La–Au": 3.16}, "neighbours": {"La": "10 Au (2 at 3.16, 4 at 3.19 and 4 at 3.21 Å), 2 Y at 3.86 Å and 2 La at 3.90 Å", "Y": "10 Au (4 at 3.00, 2 at 3.04 and 4 at 3.05 Å) and 2 La at 3.86 Å", "Au1": "5 Au (3 at 2.93 and 2 at 3.23 Å), 3 Y (1 at 3.04 and 2 at 3.05 Å) and 2 La at 3.21 Å", "Au2": "3 Au at 2.93 Å, 2 Y at 3.00 Å and 3 La (1 at 3.16 and 2 at 3.19 Å)"}, "shortest_distances_of_other_pairs_Å": {"Y–Y": 3.9}, "lowest_mixture_of_other_formulas": [{"formula": "YAu2", "space_group": "I4/mmm", "share_of_atoms": 0.5, "formation_energy_eV_per_atom": -0.919, "structure_is_from": "the Materials Project"}, {"formula": "LaAu2", "space_group": "P6/mmm", "share_of_atoms": 0.5, "formation_energy_eV_per_atom": -0.885, "structure_is_by_analogy": true}], "energy_above_that_mixture_meV_per_atom": 40}, "notes_on_the_results": {"notes": ["No lower state came from starting with parallel spins."]}, "run_times": {"relaxation_and_ground_state": ["The learned potential PET-MAD, first guess at the structure, which DFT may not use (6 atoms): 10 s on 4 vCPUs (Intel Xeon).", "r²SCAN single point, 4 runs (6 atoms): from 11 s (72 k-points, spin-polarised) to 17 s (240 k-points, spin-polarised, light settings) on 4 vCPUs (AMD EPYC), summing to 56 s.", "r²SCAN single point (6 atoms, 768 k-points): 11 s on 16 vCPUs (AMD EPYC).", "r²SCAN relaxation, 2 runs (6 atoms): 14 s (288 k-points, 8 steps) and 22 s (768 k-points, 6 steps) on 16 vCPUs (AMD EPYC).", "r²SCAN single point with band energies (6 atoms, 384 k-points, bands at 432 k-points): 9 s on 16 vCPUs (AMD EPYC).", "r²SCAN single point with density of states (6 atoms, 162 k-points, 1,296-point k-mesh for the density of states): 9 s on 16 vCPUs (AMD EPYC).", "r²SCAN+SOC single point with density of states (6 atoms, 162 k-points, 1,296-point k-mesh for the density of states): 35 s on 16 vCPUs (AMD EPYC).", "Together these used 31 vCPU-minutes."]}}